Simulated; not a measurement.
{"case": "Al in place of Si at the interface of Ti₅Si₃(0001) on Si(111)", "method": "The results below are calculated by density functional theory, and not measured. Each follows the name of its functional. The learned potential PET-MAD relaxed 267 starting structures. From its lowest, undistorted sites and displacements of the best, r²SCAN in our DFT code (PAW, 500 eV, Gaussian smearing of 0.1 eV) relaxed 32 to 0.02 eV/Å on a shifted 3×3 k-mesh, and gave the listed sites' values on 6×6. The slab has a dipole correction. Its two ends are held, at the distance that PET-MAD's relaxation or else the clean cell gave, unless r²SCAN's stress across it was over 0.3 GPa and so reset that. HSE06, also in our DFT code, ran on the whole cell at r²SCAN's structures. Its value is its difference from r²SCAN on 4×4, added to r²SCAN's. Taking that on 3×3 instead moves the energies and shifts that are given by up to 0.01 eV. For 5 of HSE06's sites our DFT code warned that a state with a gap or unpaired electrons might lie lower, which wasn't pursued. Band edges are the bulk crystal's in the same functional, placed in the cell by the potential at its atoms. For the lower density, only each region's lowest site, and any undistorted rival of a distorted one, were relaxed again by r²SCAN in a wider cell, with spin where they had it and values on 3×3. The meshes leave a change of under about 0.03 eV between the densities unresolved. A site has spin only where a moment is given. Nothing has spin–orbit coupling.", "check_against_measurements": "This method failed its check against measurements: r²SCAN missed 14 segregation and partition energies at silicides and germanides by 0.46 eV (root mean square), against 0.28 eV for guessing zero, though nearly all of those rest on one study each and about half weren't at equilibrium. Its shifts at the lowest site missed 22 measured changes in the effective barrier, mostly at unknown densities of dopant, by 0.26 eV, against 0.29 eV for guessing no change, and had the right sign for only 11 of the 15 that were 0.1 eV or more. No measurement tested the segregation energy from the semiconductor's interior, which site is lowest, the barriers themselves, or any value in HSE06 or at the lower density.", "numerical_checks": "In 24 cases at contacts, r²SCAN single points in VASP came within 0.08 eV of our DFT code's for one segregation energy each and any shift, and a finer k-mesh moved those by up to 0.04 eV. A longer search found no lower site for that energy but for a form of Se in Si that only a dense sheet can take. A slab thinner by a fifth moved four dopants' energies at one contact by up to 0.07 eV from the semiconductor's interior and 0.13 eV from the metal's.", "limits": "This is one ordered interface at 0 K, with one dopant atom in each cell. It has no steps, dislocations, vacancies, clusters or second phases, which can dominate a real sample, and nothing tests whether so much of the dopant would dissolve.", "interface": "Calculated figures here are r²SCAN's, unless another method is named. Ti₅Si₃ (Mn₅Si₃ type, space group P6_3/mcm, with a = 7.45 and c = 5.11 Å before straining) is laid with its (0001) face on Si(111), and its [1 −1 0 0] direction along the semiconductor's [1 1 −2]. The semiconductor has r²SCAN's own lattice, and the contact is strained to fit it, by +3.4% both along that direction and across it. That leaves it under a mean tension of 7.8 GPa, which a relaxed film lacks. That stress lowers a dopant's energy inside the contact by about 0.24 eV for each 5 Å³ that it adds, and does the opposite for one that shrinks the crystal. This orientation was picked because it fits a small cell, and needn't be the one in which a real film grows. The Si ends in a plane of 3 Si (a whole one has 4). The next plane has 3 Ti and 3 Si, and the one over it 2 Ti and 1 Si. At the interface, 1 Si lies off the contact's own sites, and is counted with it. The bonds from the semiconductor to the contact, up to 1.2 times the sum of the covalent radii, are 12 Si–Ti of 2.56 to 3.01 Å and 3 Si–Si of 2.37 to 2.53 Å. The slab has 29 Å of the semiconductor under 16 Å of the contact. The contact's far face is held on the strained crystal's sites, and is bare. The clean slab is calculated without spin, though r²SCAN would give the contact moments of up to 0.5 μB an atom. Hydrogen closes every bond of the semiconductor's far face. The learned potential PET-MAD searched over where each crystal ends and how the two lie, with single atoms of Ti and Si added or removed, and r²SCAN relaxed 10 of its lowest structures. The lowest of those was taken. Short anneals with that potential then found no lower arrangement of the same atoms. The search may have missed a lower structure, and kept only abrupt ones, so any mixing or further reaction of the two crystals is left out. The structure wasn't compared with a measured one.", "definitions": "The segregation energy is that of the cell with Al on the lowest site found at the interface, less that with it on the lowest found in one side's interior, both in place of Si. It is negative where the dopant prefers the interface, which reaches from about 4.2 Å under the boundary to 4.1 Å over it. The boundary is the height at which Si, below, meets Ti₅Si₃. The energies in sites count from that lowest site at the interface. Every cell is neutral and has one dopant, so in an interior too the dopants form a sheet. Its carriers can pass to the other side, 1 to 2 nm away, so that reference isn't a bulk crystal's at a set Fermi level. The shift is the doped cell's barrier for electrons less the clean cell's, from the electrostatic potential at the deep atoms of each side, so that it includes any band bending in the first 1 to 2 nm. The barrier for holes changes by as much the other way. A barrier lies between the Fermi level and a band edge of bulk Si, and is negative where the Fermi level is in that band. Al was also tried in place of Ti or as an interstitial, with DFT only where the potential put that near the lowest. Sites that replace different atoms are compared at the chemical potentials that the crystals Si and Ti₅Si₃ set.", "warnings": ["In r²SCAN the fit leaves Ti₅Si₃ under a mean tension of 7.8 GPa, which can move a misfitting dopant's energy there by tenths of an eV from a relaxed film's.", "Some of these results are doubtful; see the notes after them."], "dopant_density_in_1e14_per_cm2": 1.95, "segregation_energy_eV": {"from the interior of Si": {"r2SCAN": -1.24, "HSE06": -1.47}, "from the interior of Ti₅Si₃": {"r2SCAN": -1.31, "HSE06": -1.4}}, "electron_barrier_shift_eV": {"r2SCAN": 0.09, "HSE06": 0.09}, "lowest_site_at_the_interface": {"relaxed_in": "r2SCAN", "place": "the second atomic layer of Si", "sort": "in place of Si", "height_over_the_boundary_A": -1.4, "neighbours": "3 Si at 2.47 to 2.75 Å and 2 Ti at 2.77 to 2.79 Å", "replaces_atom": 76}, "partition_energy_eV": {"inside Ti₅Si₃ less inside Si": {"r2SCAN": 0.07, "HSE06": -0.07}}, "barriers_eV": {"r2SCAN": {"clean": {"for electrons": 0.5, "for holes": 0.28}, "doped": {"for electrons": 0.59, "for holes": 0.19}}, "HSE06": {"clean": {"for electrons": 0.67, "for holes": 0.49}, "doped": {"for electrons": 0.76, "for holes": 0.4}}}, "at_a_lower_density_in_r2SCAN": {"dopant_density_in_1e14_per_cm2": 0.49, "segregation_energy_eV": {"from the interior of Si": -1.11, "from the interior of Ti₅Si₃": -1.23}, "electron_barrier_shift_eV": 0.02, "neighbours_at_the_interface": "3 Si at 2.47 to 2.65 Å and 2 Ti at 2.77 to 2.79 Å"}, "over_all_sorts_of_site_in_r2SCAN": {"lowest_sort": {"at the interface": "in place of Si", "inside Si": "in place of Si", "inside Ti₅Si₃": "in place of Ti"}, "segregation_energy_eV": {"from the interior of Si": -1.24, "from the interior of Ti₅Si₃": -0.32}, "electron_barrier_shift_eV": 0.09}, "sites": [{"relaxed_in": "r2SCAN", "place": "the interior of Si", "sort": "in place of Si", "height_over_the_boundary_A": -14.0, "neighbours": "4 Si at 2.41 to 2.43 Å", "replaces_atom": 54, "counts_as_the_interface": false, "energy_eV": {"r2SCAN": 1.24, "HSE06": 1.47}, "raises_the_upper_ends_levels_against_the_lowers_by_eV": {"r2SCAN": -0.36}}, {"relaxed_in": "r2SCAN", "place": "the sixth atomic layer of Si", "sort": "in place of Si", "height_over_the_boundary_A": -7.7, "neighbours": "4 Si at 2.40 to 2.43 Å", "replaces_atom": 58, "counts_as_the_interface": false, "energy_eV": {"r2SCAN": 1.16}, "raises_the_upper_ends_levels_against_the_lowers_by_eV": {"r2SCAN": -0.3}}, {"relaxed_in": "r2SCAN", "place": "the third atomic layer of Si", "sort": "in place of Si", "height_over_the_boundary_A": -3.6, "neighbours": "4 Si at 2.40 to 2.59 Å", "replaces_atom": 74, "counts_as_the_interface": true, "energy_eV": {"r2SCAN": 0.69, "HSE06": 0.76}, "electron_barrier_shift_eV": {"r2SCAN": 0.2, "HSE06": 0.31}}, {"relaxed_in": "r2SCAN", "place": "the second atomic layer of Si", "sort": "in place of Si", "height_over_the_boundary_A": -1.4, "neighbours": "3 Si at 2.47 to 2.75 Å and 2 Ti at 2.77 to 2.79 Å", "replaces_atom": 76, "counts_as_the_interface": true, "energy_eV": {"r2SCAN": 0.0, "HSE06": 0.0}, "electron_barrier_shift_eV": {"r2SCAN": 0.09, "HSE06": 0.09}}, {"relaxed_in": "r2SCAN", "place": "the second atomic layer of Si", "sort": "in place of Si", "height_over_the_boundary_A": -1.3, "neighbours": "4 Si at 2.48 to 2.64 Å and 1 Ti at 2.74 Å", "replaces_atom": 75, "counts_as_the_interface": true, "energy_eV": {"r2SCAN": 0.05}, "electron_barrier_shift_eV": {"r2SCAN": 0.03}}, {"relaxed_in": "r2SCAN", "place": "the first atomic layer of Si", "sort": "in place of Si", "height_over_the_boundary_A": -0.6, "neighbours": "5 Si at 2.49 to 2.99 Å and 3 Ti at 2.73 to 3.12 Å", "replaces_atom": 72, "counts_as_the_interface": true, "energy_eV": {"r2SCAN": 0.15}, "electron_barrier_shift_eV": {"r2SCAN": 0.01}}, {"relaxed_in": "r2SCAN", "place": "the first atomic layer of Si", "sort": "in place of Si", "height_over_the_boundary_A": -0.4, "neighbours": "4 Si at 2.43 to 2.68 Å and 3 Ti at 2.65 to 3.12 Å", "replaces_atom": 83, "moved_off_that_site_A": 1.0, "an_atom_beside_it_bonds_to_one_beside_its_copy_in_the_next_cell": true, "counts_as_the_interface": true, "energy_eV": {"r2SCAN": 0.04, "HSE06": 0.09}, "electron_barrier_shift_eV": {"r2SCAN": null, "HSE06": null}}, {"relaxed_in": "r2SCAN", "place": "the interior of Ti₅Si₃", "sort": "in place of Ti", "height_over_the_boundary_A": 7.2, "neighbours": "5 Ti at 2.55 to 3.20 Å and 6 Si at 2.70 to 2.72 Å", "replaces_atom": 107, "counts_as_the_interface": false, "energy_eV": {"r2SCAN": 0.32}}, {"relaxed_in": "r2SCAN", "place": "the interior of Ti₅Si₃", "sort": "in place of Ti", "height_over_the_boundary_A": 8.5, "neighbours": "5 Si at 2.69 to 2.84 Å and 10 Ti at 3.15 to 3.27 Å", "replaces_atom": 109, "counts_as_the_interface": false, "energy_eV": {"r2SCAN": 0.37}}, {"relaxed_in": "r2SCAN", "place": "the interior of Ti₅Si₃", "sort": "in place of Si", "height_over_the_boundary_A": 8.5, "neighbours": "9 Ti at 2.71 to 2.83 Å", "replaces_atom": 113, "counts_as_the_interface": false, "energy_eV": {"r2SCAN": 1.31, "HSE06": 1.4}}], "change_in_an_electrons_potential_energy": {"about": "In r²SCAN, with the dopant on that lowest site: the median over the other atoms in slices of 4 Å, against the deep atoms of Si.", "height_over_the_boundary_A": [-29, -26, -22, -18, -14, -10, -6, -2, 2, 6, 10, 14, 16], "eV": [0.0, 0.0, 0.0, 0.0, 0.0, 0.0, 0.0, -0.06, -0.1, -0.09, -0.1, -0.09, -0.1]}, "why_null": ["For a shift in sites: a site's form may exist only in a dense sheet, and no wider cell bore it out."], "structures": {"about": "Cartesian positions in Å, both relaxed in r²SCAN. The doped one has the lowest site at the interface, and began from PET-MAD's relaxed structure. Atoms count from 1.", "cell": [[7.6993, 0.0, 0.0], [-3.8496, 6.6678, 0.0], [0.0, 0.0, 60.2608]], "boundary_z": 37.68, "held_atoms": [1, 2, 8, 9, 15, 16, 22, 23, 29, 30, 31, 32, 131, 132, 133, 134, 135, 136, 137, 138], "clean": ["Si -1.913 3.333 7.995", "Si 0.012 4.444 8.754", "Si 0.012 4.442 11.109", "Si 1.936 5.553 11.896", "Si 1.936 5.551 14.253", "Si -3.838 6.663 15.038", "Si -3.838 6.661 17.394", "Si -3.838 6.667 7.996", "Si 1.937 1.110 8.755", "Si 1.937 1.108 11.110", "Si 3.861 2.219 11.897", "Si 3.862 2.217 14.255", "Si -1.913 3.329 15.040", "Si -1.913 3.328 17.397", "Si 1.937 3.333 7.995", "Si 3.862 4.444 8.755", "Si 3.862 4.442 11.110", "Si -1.913 5.553 11.896", "Si -1.913 5.551 14.253", "Si 0.011 6.662 15.040", "Si 0.011 6.661 17.398", "Si 0.012 6.667 7.995", "Si 5.786 1.110 8.755", "Si 5.787 1.108 11.110", "Si 0.012 2.219 11.896", "Si 0.012 2.218 14.253", "Si 1.936 3.329 15.040", "Si 1.936 3.328 17.397", "H -1.914 3.333 6.500", "H -3.838 6.666 6.501", "H 1.938 3.333 6.500", "H 3.862 0.000 6.500", "Si 1.935 1.105 18.182", "Si 1.934 1.103 20.539", "Si 3.861 2.214 21.319", "Si 3.861 2.211 23.674", "Si -1.919 3.324 24.467", "Si -1.922 3.321 26.823", "Si 0.011 4.428 27.583", "Si 0.011 4.418 29.929", "Si 1.910 5.543 30.739", "Si 0.011 4.438 18.187", "Si 0.011 4.437 20.546", "Si 1.938 5.550 21.328", "Si 1.939 5.548 23.686", "Si -3.839 6.658 24.489", "Si -3.838 6.657 26.855", "Si 1.947 1.107 27.620", "Si 1.957 1.110 29.981", "Si 3.867 2.212 30.849", "Si 5.787 1.104 18.181", "Si 5.787 1.103 20.538", "Si 0.010 2.213 21.331", "Si 0.010 2.210 23.690", "Si 1.939 3.323 24.463", "Si 1.942 3.321 26.817", "Si 3.857 4.427 27.634", "Si 3.855 4.422 30.001", "Si -1.897 5.542 30.714", "Si 3.861 4.439 18.181", "Si 3.861 4.437 20.538", "Si -1.916 5.549 21.328", "Si -1.918 5.548 23.686", "Si 0.010 6.658 24.463", "Si 0.010 6.656 26.818", "Si 5.773 1.104 27.618", "Si 5.765 1.103 29.977", "Si 0.007 2.201 30.727", "Si 1.878 5.535 33.091", "Si 3.869 6.615 33.716", "Si 3.847 6.447 36.024", "Si 1.733 1.111 37.039", "Si 3.878 2.238 33.247", "Si -1.846 3.363 33.961", "Si -1.551 3.440 36.352", "Si -0.151 6.390 36.385", "Si -1.858 5.531 33.056", "Si 3.844 -0.011 33.999", "Si 5.790 1.057 36.648", "Si 0.009 2.220 33.074", "Si 1.893 3.337 33.921", "Si 1.706 3.359 36.288", "Si 3.929 4.154 36.874", "Ti 1.299 1.754 39.672", "Ti 5.017 3.960 39.640", "Ti 0.149 4.449 38.188", "Ti 6.133 1.225 41.178", "Ti -0.668 6.205 41.246", "Ti 2.320 4.495 41.277", "Si -1.083 2.188 38.733", "Si -1.732 6.134 38.918", "Si 2.591 3.771 38.798", "Si -0.259 3.547 41.033", "Si -3.319 6.216 41.064", "Si 3.613 2.169 41.117", "Ti 5.141 3.977 42.354", "Ti 1.297 1.763 42.362", "Ti 0.325 4.500 43.645", "Ti 3.242 6.192 43.642", "Ti 4.179 1.201 43.654", "Si -1.043 2.141 43.646", "Si -1.725 6.196 43.679", "Si 2.815 3.572 43.682", "Si 1.278 6.099 39.729", "Ti 3.425 6.341 38.553", "Ti 4.048 1.268 38.544", "Ti 1.293 1.748 44.930", "Ti 5.152 3.966 44.923", "Ti 6.123 1.208 46.183", "Ti -0.643 6.193 46.192", "Ti 2.271 4.511 46.185", "Si -0.207 3.588 46.186", "Si -3.386 6.192 46.185", "Si 3.645 2.132 46.187", "Ti 5.150 3.969 47.450", "Ti 1.301 1.746 49.962", "Ti 1.300 1.747 47.450", "Ti 5.148 3.968 49.965", "Ti 0.331 4.515 48.718", "Ti 3.240 6.194 48.719", "Ti 4.180 1.204 48.721", "Ti 6.120 1.204 51.234", "Ti -0.637 6.191 51.234", "Ti 2.268 4.513 51.234", "Si -1.043 2.136 48.707", "Si -1.713 6.192 48.710", "Si 2.807 3.585 48.707", "Si -0.207 3.579 51.260", "Si -3.384 6.192 51.260", "Si 3.643 2.134 51.262", "Ti 5.151 3.969 52.498", "Ti 1.302 1.746 52.498", "Ti 0.330 4.508 53.761", "Ti 3.246 6.192 53.761", "Ti 4.179 1.207 53.761", "Si -1.043 2.130 53.761", "Si -1.708 6.192 53.761", "Si 2.806 3.586 53.761"], "doped": ["Si -1.913 3.333 7.928", "Si 0.012 4.444 8.687", "Si 0.013 4.446 11.041", "Si 1.937 5.558 11.828", "Si 1.937 5.560 14.185", "Si -3.838 6.671 14.969", "Si -3.838 6.673 17.326", "Si -3.838 6.667 7.928", "Si 1.937 1.110 8.687", "Si 1.937 1.112 11.042", "Si 3.862 2.224 11.829", "Si 3.862 2.226 14.186", "Si -1.913 3.338 14.971", "Si -1.913 3.340 17.329", "Si 1.937 3.333 7.928", "Si 3.862 4.444 8.688", "Si 3.862 4.446 11.042", "Si -1.912 5.558 11.828", "Si -1.912 5.560 14.184", "Si 0.012 6.671 14.971", "Si 0.012 6.673 17.328", "Si 0.012 6.667 7.928", "Si 5.786 1.110 8.688", "Si 5.787 1.112 11.042", "Si 0.012 2.224 11.828", "Si 0.012 2.226 14.185", "Si 1.936 3.338 14.971", "Si 1.936 3.340 17.329", "H -1.914 3.333 6.433", "H -3.838 6.666 6.433", "H 1.938 3.333 6.433", "H 3.862 0.000 6.433", "Si 1.936 1.117 18.113", "Si 1.935 1.119 20.469", "Si 3.861 2.230 21.251", "Si 3.861 2.231 23.606", "Si -1.916 3.345 24.394", "Si -1.918 3.346 26.749", "Si 0.013 4.453 27.521", "Si 0.014 4.450 29.871", "Si 1.926 5.576 30.660", "Si 0.011 4.452 18.118", "Si 0.011 4.454 20.476", "Si 1.938 5.567 21.259", "Si 1.939 5.569 23.618", "Si -3.839 6.680 24.417", "Si -3.838 6.684 26.782", "Si 1.946 1.132 27.554", "Si 1.956 1.138 29.916", "Si 3.867 2.247 30.775", "Si 5.786 1.117 18.112", "Si 5.786 1.119 20.468", "Si 0.010 2.229 21.258", "Si 0.010 2.230 23.615", "Si 1.937 3.343 24.390", "Si 1.938 3.343 26.743", "Si 3.855 4.450 27.546", "Si 3.853 4.445 29.905", "Si -1.911 5.564 30.632", "Si 3.861 4.452 18.113", "Si 3.861 4.454 20.470", "Si -1.916 5.567 21.259", "Si -1.917 5.569 23.617", "Si 0.011 6.680 24.398", "Si 0.011 6.681 26.754", "Si 5.776 1.132 27.550", "Si 5.770 1.138 29.910", "Si 0.011 2.233 30.672", "Si 1.889 5.579 33.009", "Si 3.875 6.649 33.690", "Si 3.911 6.570 36.023", "Si 1.687 1.329 37.148", "Si 3.879 2.262 33.174", "Si -1.850 3.394 33.901", "Si -1.553 3.516 36.301", "Al -0.172 6.295 36.317", "Si -1.875 5.555 32.968", "Si 3.831 0.002 33.879", "Si 5.821 1.129 36.668", "Si 0.011 2.251 33.027", "Si 1.902 3.384 33.844", "Si 1.749 3.563 36.203", "Si 3.961 4.243 36.871", "Ti 1.283 1.737 39.708", "Ti 5.041 3.989 39.662", "Ti 0.196 4.323 38.255", "Ti 6.098 1.205 41.203", "Ti -0.685 6.198 41.208", "Ti 2.306 4.480 41.264", "Si -1.123 2.167 38.777", "Si -1.673 6.121 38.791", "Si 2.660 3.700 38.816", "Si -0.259 3.531 41.061", "Si -3.341 6.202 41.101", "Si 3.604 2.168 41.111", "Ti 5.134 3.965 42.359", "Ti 1.288 1.756 42.370", "Ti 0.320 4.498 43.648", "Ti 3.238 6.187 43.655", "Ti 4.170 1.198 43.653", "Si -1.048 2.137 43.656", "Si -1.729 6.191 43.666", "Si 2.807 3.567 43.686", "Si 1.275 6.083 39.706", "Ti 3.445 6.352 38.558", "Ti 4.038 1.261 38.530", "Ti 1.288 1.741 44.935", "Ti 5.146 3.965 44.926", "Ti 6.117 1.205 46.190", "Ti -0.646 6.190 46.189", "Ti 2.266 4.507 46.190", "Si -0.211 3.584 46.187", "Si -3.391 6.188 46.192", "Si 3.641 2.129 46.188", "Ti 5.147 3.965 47.452", "Ti 1.299 1.743 49.963", "Ti 1.295 1.745 47.453", "Ti 5.147 3.967 49.966", "Ti 0.329 4.513 48.719", "Ti 3.238 6.191 48.722", "Ti 4.177 1.202 48.720", "Ti 6.119 1.202 51.237", "Ti -0.637 6.189 51.235", "Ti 2.267 4.513 51.235", "Si -1.045 2.134 48.710", "Si -1.715 6.190 48.710", "Si 2.805 3.582 48.710", "Si -0.208 3.578 51.261", "Si -3.385 6.191 51.261", "Si 3.642 2.134 51.262", "Ti 5.151 3.969 52.498", "Ti 1.302 1.746 52.498", "Ti 0.330 4.508 53.761", "Ti 3.246 6.192 53.761", "Ti 4.179 1.207 53.761", "Si -1.043 2.130 53.761", "Si -1.708 6.192 53.761", "Si 2.806 3.586 53.761"]}, "notes_on_the_results": {"warnings": ["Inside Ti₅Si₃, r²SCAN puts Al 0.98 eV lower in place of Ti, so the main value from there isn't counted from its lowest site."]}, "run_times": ["r²SCAN relaxation in our DFT code, 35 runs (138 to 139 atoms): 206 to 410 s each on 16 vCPUs (AMD EPYC).", "search of the dopant's sites with the learned potential PET-MAD (138 atoms): 541 s on 16 vCPUs (AMD EPYC).", "r²SCAN single point in our DFT code, 28 runs (2 to 138 atoms): 3 to 494 s each on 16 vCPUs (AMD EPYC).", "HSE06 single point in our DFT code, 12 runs (138 atoms): 230 to 565 s each on 32 vCPUs (AMD EPYC).", "r²SCAN relaxation in our DFT code, 4 runs (552 atoms): 1,017 to 1,844 s each on 60 vCPUs (AMD EPYC, Intel Xeon).", "r²SCAN single point in our DFT code, 4 runs (552 atoms): 591 to 999 s each on 60 vCPUs (AMD EPYC, Intel Xeon).", "r²SCAN band edges of a bulk crystal in our DFT code, 2 runs (2 atoms): 5 s each on 16 vCPUs (AMD EPYC).", "HSE06 band edges of a bulk crystal in our DFT code (2 atoms): 7 s on 16 vCPUs (AMD EPYC)."]}